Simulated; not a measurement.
{"material": "amorphous Zr₀.₉Al₀.₁O₁.₆₇N₀.₁₉ on GaN", "family": "amorphous insulators on GaN and silicon carbide", "design": {"channel": "GaN", "host": "Zr", "guest": "Al", "share": 0.1, "nitrogen": 0.1}, "what": "one cell of amorphous Zr₀.₉Al₀.₁O₁.₆₇N₀.₁₉", "formula": "Al4Zr32N6O61", "method": "Quenched from the melt with the learned potential PET-MAD, which also gave the vibrations, and relaxed with its cell in r²SCAN (our DFT code). The gap with vibrations is from one snapshot, so its difference from the gap at rest is noisy. A gap is at Γ. It passes over one filled level for every 20 anions, and up to as many empty ones that are spread over fewer than ten atoms. The optical permittivity is from r²SCAN in VASP.", "check_against_measurements": {"summary": "Barriers for holes were compared with 18 photoemission values from three groups, mostly of simple oxides on GaN. A change of insulator within one group's values was 0.63 eV off, against 1.03 eV for predicting no change, but among the metal oxides alone it was hardly better than predicting no change. Barriers for electrons failed the same check (1.6 eV off, no better than no change), and oxynitrides, the interface's own dipole and the other properties are unchecked.", "properties": {"barrier for holes": {"bar": "missed, with an error in a change of 0.63 eV, where 0.5 was allowed and predicting no change gives 1.03", "least_change_taken_as_resolved": "0.65 eV"}}, "failed": {"barrier for electrons": "an error in a change of 1.63 eV, against a bar of 0.50 and 1.60 for predicting no change"}}, "known_limit": "Against 12 measured cases on GaN and SiC, ten of this method's conduction edges were within about 0.8 eV, as often high as low. MgO's was about 3 eV too low, and that of an oxide of Al and Ti 1.5 eV too high. So a change in the barrier for electrons between insulators was no better than predicting none.", "caveats": ["By our own rule, a cell is partly crystallised if its cations' strongest Bragg peak is over half a perfect crystal's. Glassy ones have 0.15 to 0.4 of it, and some lie between.", "The hybrid's gaps of these glasses can miss those of real films by about 2 eV either way. Silica's is 9.9 eV against a measured 8.9 (Afanas'ev and Stesmans, 2000), and MgO's barriers on GaN are 2.3 eV for holes and 0.1 for electrons, against a measured 1.2 and 2.8 (Supardan and colleagues, 2019)."], "quench_ps": 14.1, "partly_crystallised": false, "density_g_cm3": 5.022, "optical_permittivity_zz": 4.568, "gap_ev": {"r2scan": 3.691, "hse06": 4.626, "dielectric_dependent_pbe0": 5.118, "dielectric_dependent_pbe0_with_vibrations": 4.964}, "cations": {"Al": {"anions_around": 4.25, "median_bond_angstrom": 1.769}, "Zr": {"anions_around": 6.25, "median_bond_angstrom": 2.131}}, "largest_force_left_ev_angstrom": 0.042, "structure_from_learned_potential": {"lattice_angstrom": [[11.006, 0.0, 0.0], [0.0, 11.006, 0.0], [0.0, 0.0, 11.006]], "sites_fractional": [["Al", 0.1926, 0.7533, 0.4814], ["Zr", 0.3984, 0.5937, 0.5488], ["O", 0.3008, 0.1045, 0.4493], ["O", 0.7831, 0.5498, 0.8727], ["O", 0.8764, 0.7392, 0.5897], ["O", 0.0709, 0.1322, 0.993], ["O", 0.905, 0.349, 0.3529], ["Zr", 0.3955, 0.1176, 0.2581], ["O", 0.0236, 0.6019, 0.7803], ["N", 0.5887, 0.855, 0.9261], ["Al", 0.6076, 0.4814, 0.4144], ["O", 0.7206, 0.9088, 0.6382], ["Zr", 0.2731, 0.278, 0.5154], ["O", 0.3131, 0.9524, 0.3051], ["Zr", 0.2835, 0.4305, 0.8383], ["Zr", 0.0403, 0.5486, 0.1852], ["Zr", 0.5719, 0.5524, 0.1296], ["Zr", 0.6179, 0.1831, 0.5199], ["O", 0.4649, 0.5344, 0.3694], ["O", 0.6681, 0.148, 0.9536], ["Zr", 0.6098, 0.5181, 0.7723], ["O", 0.3442, 0.7422, 0.411], ["Zr", 0.7606, 0.1933, 0.7964], ["O", 0.4258, 0.5067, 0.7144], ["O", 0.154, 0.3858, 0.2258], ["Zr", 0.1232, 0.0349, 0.4086], ["O", 0.064, 0.9005, 0.0383], ["O", 0.3615, 0.2862, 0.3348], ["O", 0.0665, 0.6622, 0.5027], ["N", 0.9161, 0.0879, 0.7621], ["O", 0.4299, 0.0593, 0.9205], ["Al", 0.9756, 0.6119, 0.6257], ["O", 0.7532, 0.9731, 0.1146], ["Zr", 0.5531, 0.2898, 0.0063], ["O", 0.2261, 0.8189, 0.8963], ["Zr", 0.5578, 0.9004, 0.7381], ["Zr", 0.5781, 0.0025, 0.0382], ["O", 0.6096, 0.554, 0.5598], ["O", 0.7144, 0.6849, 0.108], ["O", 0.2673, 0.6978, 0.6213], ["N", 0.945, 0.4133, 0.0965], ["Zr", 0.0613, 0.2026, 0.8059], ["Zr", 0.0468, 0.762, 0.8977], ["N", 0.926, 0.6486, 0.2811], ["O", 0.4021, 0.3102, 0.8948], ["O", 0.2144, 0.9064, 0.5357], ["Zr", 0.9461, 0.4687, 0.9154], ["O", 0.2969, 0.5807, 0.9319], ["O", 0.5464, 0.0356, 0.4302], ["O", 0.2173, 0.6122, 0.2268], ["O", 0.7445, 0.1346, 0.3553], ["O", 0.7737, 0.2443, 0.6072], ["Zr", 0.4017, 0.9278, 0.4799], ["O", 0.8933, 0.2984, 0.8711], ["Zr", 0.9286, 0.3232, 0.5377], ["Zr", 0.6929, 0.7368, 0.5548], ["O", 0.5349, 0.1763, 0.1472], ["O", 0.6371, 0.349, 0.826], ["O", 0.4357, 0.4233, 0.1264], ["Zr", 0.7022, 0.9639, 0.2989], ["O", 0.6724, 0.3881, 0.1011], ["O", 0.5985, 0.1056, 0.7177], ["Zr", 0.9459, 0.7856, 0.4021], ["O", 0.023, 0.6259, 0.0176], ["O", 0.1271, 0.3632, 0.9189], ["O", 0.2853, 0.1307, 0.1195], ["O", 0.0689, 0.8468, 0.7288], ["O", 0.979, 0.9619, 0.5109], ["Zr", 0.2279, 0.0109, 0.9921], ["Zr", 0.2979, 0.7802, 0.2313], ["Zr", 0.2591, 0.8691, 0.7196], ["O", 0.4563, 0.2452, 0.5826], ["O", 0.0963, 0.2102, 0.4811], ["O", 0.8725, 0.8231, 0.867], ["O", 0.2594, 0.2726, 0.7065], ["O", 0.1242, 0.8246, 0.3407], ["N", 0.4008, 0.9861, 0.6623], ["O", 0.4416, 0.6814, 0.1474], ["O", 0.0361, 0.3313, 0.6813], ["O", 0.3352, 0.8727, 0.0751], ["O", 0.8998, 0.9293, 0.2845], ["Zr", 0.4018, 0.1508, 0.7567], ["Zr", 0.727, 0.7279, 0.9249], ["Al", 0.7685, 0.6708, 0.2586], ["Zr", 0.9091, 0.9259, 0.6789], ["O", 0.5523, 0.5895, 0.9407], ["O", 0.636, 0.3286, 0.4035], ["O", 0.8856, 0.491, 0.5762], ["O", 0.2143, 0.0607, 0.8106], ["N", 0.7287, 0.7869, 0.3768], ["O", 0.2797, 0.4631, 0.4852], ["Zr", 0.3979, 0.7317, 0.9547], ["Zr", 0.3239, 0.4535, 0.2689], ["O", 0.0736, 0.0962, 0.2419], ["O", 0.5163, 0.7965, 0.5613], ["Zr", 0.7761, 0.2949, 0.2496], ["O", 0.6571, 0.703, 0.7457], ["Zr", 0.0554, 0.2674, 0.1232], ["Zr", 0.942, 0.0085, 0.1303], ["O", 0.5368, 0.9545, 0.2118], ["O", 0.8806, 0.1852, 0.144], ["O", 0.6878, 0.5359, 0.2891], ["O", 0.4171, 0.7804, 0.7808]]}, "structure_after_r2scan": {"lattice_angstrom": [[11.217, 0.3, 0.141], [0.3, 10.97, -0.09], [0.141, -0.09, 10.994]], "sites_fractional": [["Al", 0.195, 0.7622, 0.4933], ["Zr", 0.407, 0.612, 0.5555], ["O", 0.3132, 0.1085, 0.45], ["O", 0.7826, 0.5498, 0.8766], ["O", 0.8744, 0.7256, 0.5873], ["O", 0.0505, 0.1402, 0.0202], ["O", 0.9201, 0.3155, 0.3385], ["Zr", 0.3806, 0.1146, 0.2461], ["O", 0.0279, 0.602, 0.7773], ["N", 0.5821, 0.8494, 0.9416], ["Al", 0.6191, 0.4875, 0.4143], ["O", 0.7143, 0.9063, 0.652], ["Zr", 0.289, 0.2878, 0.4993], ["O", 0.3053, 0.9545, 0.3142], ["Zr", 0.2792, 0.434, 0.8272], ["Zr", 0.0522, 0.5488, 0.1752], ["Zr", 0.5723, 0.5573, 0.1521], ["Zr", 0.6363, 0.1762, 0.5105], ["O", 0.492, 0.5395, 0.3353], ["O", 0.672, 0.1612, 0.9556], ["Zr", 0.6034, 0.5297, 0.7815], ["O", 0.343, 0.7432, 0.4156], ["Zr", 0.7567, 0.2001, 0.7923], ["O", 0.4297, 0.5193, 0.7163], ["O", 0.1637, 0.3925, 0.2289], ["Zr", 0.1304, 0.0341, 0.4173], ["O", 0.0401, 0.8997, 0.0377], ["O", 0.3732, 0.2879, 0.3205], ["O", 0.0761, 0.6705, 0.5064], ["N", 0.8969, 0.0722, 0.796], ["O", 0.4764, 0.0554, 0.8781], ["Al", 0.9892, 0.6082, 0.6224], ["O", 0.7444, 0.9631, 0.11], ["Zr", 0.5444, 0.3066, 0.0005], ["O", 0.2132, 0.8187, 0.9018], ["Zr", 0.5459, 0.9061, 0.7605], ["Zr", 0.5837, 0.0158, 0.032], ["O", 0.6122, 0.5611, 0.5577], ["O", 0.7135, 0.6767, 0.1193], ["O", 0.2696, 0.7069, 0.6314], ["N", 0.9654, 0.4055, 0.0941], ["Zr", 0.0409, 0.1883, 0.8231], ["Zr", 0.0431, 0.7577, 0.8909], ["N", 0.9391, 0.647, 0.2847], ["O", 0.3946, 0.3083, 0.888], ["O", 0.2166, 0.9156, 0.5456], ["Zr", 0.9496, 0.4682, 0.9162], ["O", 0.2925, 0.5833, 0.9306], ["O", 0.5657, 0.0107, 0.4482], ["O", 0.2195, 0.6177, 0.2198], ["O", 0.7242, 0.1295, 0.3376], ["O", 0.7926, 0.2308, 0.5935], ["Zr", 0.4069, 0.934, 0.4865], ["O", 0.8905, 0.3124, 0.8386], ["Zr", 0.9536, 0.295, 0.5259], ["Zr", 0.6903, 0.7437, 0.5621], ["O", 0.4889, 0.1767, 0.1078], ["O", 0.6276, 0.356, 0.8271], ["O", 0.4355, 0.4376, 0.1174], ["Zr", 0.689, 0.9506, 0.2988], ["O", 0.6624, 0.3842, 0.1132], ["O", 0.611, 0.1268, 0.699], ["Zr", 0.9477, 0.7873, 0.4049], ["O", 0.0131, 0.6272, 0.0143], ["O", 0.1171, 0.3696, 0.8685], ["O", 0.2477, 0.1321, 0.1363], ["O", 0.0652, 0.8518, 0.729], ["O", 0.9757, 0.9662, 0.5159], ["Zr", 0.1873, 0.0031, 0.0108], ["Zr", 0.2927, 0.7833, 0.2385], ["Zr", 0.2527, 0.8894, 0.7319], ["O", 0.4701, 0.2455, 0.5593], ["O", 0.1208, 0.2315, 0.4305], ["O", 0.8672, 0.8142, 0.8645], ["O", 0.2827, 0.2999, 0.6831], ["O", 0.1241, 0.8318, 0.3515], ["N", 0.395, 0.0001, 0.6653], ["O", 0.4388, 0.6931, 0.1493], ["O", 0.0534, 0.2035, 0.6466], ["O", 0.3141, 0.8772, 0.0824], ["O", 0.8788, 0.9196, 0.2858], ["Zr", 0.4284, 0.1725, 0.7346], ["Zr", 0.7277, 0.7271, 0.935], ["Al", 0.782, 0.6593, 0.2629], ["Zr", 0.9004, 0.9245, 0.687], ["O", 0.548, 0.5912, 0.9501], ["O", 0.6485, 0.3332, 0.4105], ["O", 0.952, 0.4616, 0.581], ["O", 0.1958, 0.0554, 0.8351], ["N", 0.7244, 0.7748, 0.3802], ["O", 0.309, 0.4775, 0.4695], ["Zr", 0.3889, 0.7294, 0.9621], ["Zr", 0.3282, 0.4611, 0.2671], ["O", 0.0491, 0.071, 0.258], ["O", 0.5078, 0.79, 0.5698], ["Zr", 0.7659, 0.3014, 0.2528], ["O", 0.6528, 0.7061, 0.7548], ["Zr", 0.049, 0.2574, 0.1833], ["Zr", 0.9194, 0.0113, 0.135], ["O", 0.5269, 0.975, 0.2104], ["O", 0.863, 0.1878, 0.1458], ["O", 0.7183, 0.5191, 0.2947], ["O", 0.4085, 0.7963, 0.7933]]}, "run_times": ["r²SCAN and HSE06 on the channel's crystal in our DFT code (4 atoms): 11 s on 16 vCPUs (Intel Xeon).", "melt, quench and vibrations of the glass with PET-MAD, 6 runs (103 atoms): 1,138 to 2,050 s each on 4 vCPUs (AMD EPYC, Intel Xeon).", "r²SCAN relaxation of the glass in our DFT code, 6 runs (103 atoms): 181 to 484 s each on 16 vCPUs (AMD EPYC, Intel Xeon).", "levels of the glass in our DFT code, once with HSE06 and twice with dielectric-dependent PBE0, 6 runs (103 atoms): 314 to 489 s each on 16 vCPUs (Intel Xeon).", "melt and quench of the insulator on the channel with PET-MAD, 10 runs (285 atoms): 748 to 1,606 s each on 16 vCPUs (AMD EPYC, Intel Xeon).", "r²SCAN relaxation of the stack in our DFT code, 10 runs (375 atoms): 506 to 958 s each on 16 vCPUs (Intel Xeon)."]}